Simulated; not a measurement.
{"material": "amorphous SiO₂/largely crystalline HfO₂ with an oxide layer of 75% Po and 25% Ga", "family": "dipole layers between amorphous silica and largely crystalline hafnia", "design": {"dopant": "Po", "codopant": "Ga", "share": 25}, "added_cations_1e14_per_cm2": {"Ga": 1.81, "Po": 5.44}, "method": "Learned potentials made this structure. NEP89 quenched the two films, and PET-MAD relaxed them, and then, with every mass set to 25 u, melted the middle of the stack at 5000 K, held it at 3200 K for 4.5 ps, cooled it to 1400 K in 9 ps and then to 100 K, and relaxed it. r²SCAN at 500 eV (PAW, Γ point, dipole correction) then relaxed it for up to 12 steps, towards 0.12 eV/Å. Atoms tagged 0 stayed where the potentials put them, and those tagged 2 moved as one body. The undoped stacks' and crystalline oxides' values were calculated beforehand in the DFT code, with the same PAW files. A threshold shift is the vacuum step of a blank, which is the same stack with a layer of HfO₂, less this stack's.", "check_against_measurements": "This method missed its check: for six elements, differences between mean shifts were 0.32 V off, where 0.25 was allowed and predicting no change gives 0.44. That supports a large change's direction, and not its size. The other quantities are unchecked. No measured shift was compared for Ga. No measured shift was compared for Po.", "limits": "There is no silicon channel, gate metal or fixed charge, and the layer was put at the interface by hand. The potentials have no explicit long-range electrostatics. PET-MAD's energies favour large dipoles more than r²SCAN's do, so it probably exaggerates differences between layers. The slab's free faces can set its gap. The melt's height is fixed by an assumed volume for each oxide, which the added thickness mostly repeats.", "note": "This is one small glass. Its step scatters from glass to glass by 0.6 to 1.2 V, depending on the layer, so only the mean of many is a prediction. A state's shares are as the DFT code divides it among the atoms, and another division would give other shares.", "zero_of_the_shifts": "The blank only adds HfO₂ to HfO₂, which should shift nothing, yet its vacuum step lies 0.26 ± 0.05 V from that of the stack with no layer, for an unknown cause. So the zero of these shifts is unsure by about that much, and those from the blank were mostly more negative than the measured ones.", "threshold_shift_of_all_cells_V": {"mean": -0.705, "standard_error": 0.066, "cells": 123, "mean_from_the_stack_with_no_layer": -0.446}, "r2SCAN": {"vacuum_step_hafnia_less_silica_eV": -0.33, "slab_gap_eV": 3.208, "highest_filled_state_shares": {"O": 0.95, "Si": 0.0, "Hf": 0.04, "Po": 0.0, "Ga": 0.0}, "lowest_empty_state_shares": {"O": 0.49, "Si": 0.02, "Hf": 0.05, "Po": 0.43, "Ga": 0.0}, "threshold_shift_V": -1.092, "largest_force_left_eV_per_angstrom": 0.118, "dopants": {"Ga": {"effective_coordination_number": 3.82, "oxygen_bond_angstrom": 1.82, "share_of_its_oxygens_on_Si": 0.38, "share_of_its_oxygens_on_Hf": 0.75}, "Po": {"effective_coordination_number": 3.91, "oxygen_bond_angstrom": 2.093, "share_of_its_oxygens_on_Si": 0.39, "share_of_its_oxygens_on_Hf": 0.57}}, "Si_O_Si_bridges": 39, "oxygens_on_one_Si": 18, "O_O_bonds": 0}, "structure_from_the_learned_potentials": {"cell_angstrom": [10.5, 10.5, 29.0], "elements": "O O Si O O O O O O Si Si O Si Si Si O O O Si O O O Si O O O Si Si O O Si O O O Si O Si O O Si O O O O O Si O Si O Si Si O O Si Si Si O O O O O Si O O O O Si Si O O O O Hf Hf O Hf O O Hf O Hf O O Hf Hf O Hf O Hf O O O O O O Hf O O O O O Hf O Hf O O Hf Hf O O Hf O O O O O O O O O Hf O O O O Hf O O Hf Hf Hf O O Hf O Hf Hf O O O O O Hf O O O O O Po Po Po O Po O Po O O O O O O Po O Ga O Ga O", "tags": "10000100011111010100010000011110100100011101110110011100100100010010101011121212111122212122221111112211112121212221212212112212111122222222112211111111111111111111111", "positions_angstrom": [[5.327, 4.613, 10.049], [2.27, 1.735, 8.285], [4.449, 5.534, 6.088], [8.019, 7.15, 5.095], [8.524, 3.012, 6.32], [8.849, 5.423, 10.402], [5.318, 6.712, 5.347], [0.569, 9.319, 8.535], [6.514, 10.289, 7.585], [2.811, 0.756, 9.496], [6.32, 7.497, 14.005], [6.054, 8.446, 9.724], [1.757, 7.413, 17.215], [3.313, 0.968, 13.907], [6.81, 8.898, 8.403], [2.039, 2.963, 16.75], [5.598, 1.404, 5.722], [8.351, 9.04, 9.036], [6.651, 0.181, 5.987], [6.735, 7.722, 7.293], [9.37, 0.597, 7.739], [8.603, 0.587, 12.311], [8.494, 4.187, 7.432], [1.124, 5.967, 8.211], [9.398, 8.479, 6.786], [2.342, 7.92, 7.064], [1.857, 1.486, 6.697], [9.571, 3.989, 10.058], [4.236, 1.272, 10.076], [0.691, 4.143, 14.72], [7.87, 2.006, 11.936], [7.057, 4.287, 8.132], [4.133, 4.696, 12.362], [2.818, 5.676, 5.994], [5.484, 4.293, 8.477], [4.188, 0.55, 15.241], [4.62, 2.615, 6.22], [8.17, 0.663, 5.55], [8.886, 5.684, 7.016], [5.624, 8.251, 11.258], [5.125, 8.489, 14.334], [0.814, 6.948, 10.6], [1.88, 10.378, 6.466], [5.003, 9.709, 11.628], [9.148, 10.5, 17.71], [1.378, 5.625, 9.775], [4.791, 5.529, 7.683], [2.116, 3.463, 15.23], [4.369, 1.407, 12.754], [1.972, 9.331, 7.699], [1.638, 6.504, 6.744], [8.897, 2.807, 10.928], [3.121, 7.938, 16.509], [4.262, 5.436, 10.976], [9.27, 1.555, 6.416], [6.573, 7.714, 5.673], [0.654, 4.285, 10.336], [0.367, 1.914, 6.138], [4.869, 4.063, 5.488], [6.524, 1.477, 11.181], [4.868, 2.918, 7.822], [9.285, 6.987, 6.134], [3.149, 9.836, 8.691], [4.559, 7.043, 11.221], [9.59, 3.572, 8.46], [6.321, 9.27, 5.2], [5.056, 0.858, 11.398], [9.541, 9.507, 8.042], [1.856, 0.418, 10.748], [3.066, 2.214, 5.9], [2.925, 5.471, 10.074], [0.346, 6.641, 5.742], [7.095, 3.536, 18.224], [8.314, 10.479, 19.667], [10.031, 6.124, 13.155], [3.132, 0.905, 22.368], [2.833, 3.205, 19.696], [8.382, 9.997, 21.889], [8.475, 7.144, 19.438], [6.631, 7.592, 23.902], [4.726, 9.085, 16.244], [8.051, 5.376, 18.209], [3.156, 0.439, 20.113], [5.098, 9.819, 19.742], [10.132, 6.153, 22.379], [3.128, 4.779, 23.853], [8.385, 3.488, 23.475], [1.332, 0.781, 18.204], [4.883, 8.74, 23.473], [7.021, 8.889, 19.423], [1.383, 7.269, 22.087], [4.881, 2.024, 22.082], [4.882, 7.271, 22.084], [3.13, 10.029, 23.836], [9.464, 3.34, 16.779], [8.43, 9.278, 16.286], [8.288, 2.065, 18.918], [2.232, 7.372, 13.199], [0.277, 3.478, 19.203], [10.178, 6.132, 20.199], [10.13, 7.591, 23.902], [3.132, 6.152, 22.379], [4.561, 3.172, 14.962], [1.319, 5.004, 19.645], [7.494, 2.907, 13.213], [10.193, 0.783, 20.22], [6.631, 6.155, 22.376], [6.997, 6.164, 16.626], [10.136, 2.339, 23.896], [0.16, 9.021, 12.122], [8.382, 8.743, 23.474], [1.848, 5.992, 18.005], [8.387, 4.747, 21.896], [1.386, 2.023, 22.077], [1.378, 9.995, 21.889], [6.521, 0.716, 20.32], [6.634, 10.035, 23.845], [1.293, 8.524, 18.278], [4.887, 9.996, 21.89], [10.137, 4.781, 23.853], [1.031, 9.808, 19.716], [3.132, 2.335, 23.902], [6.606, 6.425, 20.208], [4.493, 10.278, 17.892], [4.878, 4.745, 21.896], [4.881, 3.488, 23.477], [4.048, 8.182, 19.616], [6.632, 4.782, 23.847], [4.981, 6.574, 19.054], [10.114, 2.054, 18.094], [1.212, 6.208, 14.344], [6.66, 10.074, 16.079], [8.381, 7.272, 22.085], [10.134, 0.904, 22.369], [6.632, 2.342, 23.898], [1.382, 8.739, 23.473], [6.632, 0.906, 22.37], [3.134, 7.589, 23.905], [10.131, 10.033, 23.844], [8.383, 2.023, 22.082], [5.524, 5.161, 17.66], [5.708, 7.611, 17.286], [1.385, 3.488, 23.475], [1.382, 4.744, 21.894], [5.771, 2.193, 17.337], [3.43, 5.644, 20.167], [2.859, 4.949, 14.886], [0.721, 7.153, 15.956], [9.454, 7.126, 11.526], [3.182, 1.69, 18.217], [6.05, 1.872, 15.401], [9.331, 1.65, 14.888], [2.181, 8.907, 11.79], [5.894, 5.963, 14.456], [8.996, 3.67, 14.821], [2.414, 10.172, 13.458], [5.992, 3.507, 19.79], [6.736, 7.764, 12.388], [7.16, 3.992, 15.935], [9.68, 8.807, 19.856], [2.247, 2.161, 14.21], [10.275, 0.397, 13.468], [9.63, 9.49, 14.687], [4.569, 4.769, 14.101], [7.591, 7.581, 15.021], [4.378, 3.909, 20.313], [8.444, 7.627, 17.44]]}, "structure_after_r2SCAN": {"cell_angstrom": [10.5, 10.5, 29.0], "elements": "O O Si O O O O O O Si Si O Si Si Si O O O Si O O O Si O O O Si Si O O Si O O O Si O Si O O Si O O O O O Si O Si O Si Si O O Si Si Si O O O O O Si O O O O Si Si O O O O Hf Hf O Hf O O Hf O Hf O O Hf Hf O Hf O Hf O O O O O O Hf O O O O O Hf O Hf O O Hf Hf O O Hf O O O O O O O O O Hf O O O O Hf O O Hf Hf Hf O O Hf O Hf Hf O O O O O Hf O O O O O Po Po Po O Po O Po O O O O O O Po O Ga O Ga O", "tags": "10000100011111010100010000011110100100011101110110011100100100010010101011121212111122212122221111112211112121212221212212112212111122222222112211111111111111111111111", "positions_angstrom": [[5.326, 4.622, 10.045], [2.27, 1.735, 8.285], [4.449, 5.534, 6.088], [8.019, 7.15, 5.095], [8.524, 3.012, 6.32], [8.839, 5.439, 10.396], [5.318, 6.712, 5.347], [0.569, 9.319, 8.535], [6.514, 10.289, 7.585], [2.809, 0.766, 9.485], [6.262, 7.593, 13.937], [6.028, 8.442, 9.692], [1.7, 7.532, 17.114], [3.291, 1.041, 13.825], [6.81, 8.898, 8.403], [1.9, 2.985, 16.585], [5.598, 1.404, 5.722], [8.351, 9.035, 9.034], [6.651, 0.181, 5.987], [6.735, 7.722, 7.293], [9.37, 0.597, 7.739], [8.569, 0.588, 12.273], [8.494, 4.187, 7.432], [1.124, 5.967, 8.211], [9.398, 8.479, 6.786], [2.342, 7.92, 7.064], [1.857, 1.486, 6.697], [9.556, 4.004, 10.058], [4.236, 1.307, 10.018], [0.629, 4.206, 14.488], [7.838, 2.01, 11.894], [7.057, 4.287, 8.132], [4.111, 4.732, 12.346], [2.818, 5.676, 5.994], [5.484, 4.293, 8.477], [4.14, 0.649, 15.17], [4.62, 2.615, 6.22], [8.17, 0.663, 5.55], [8.886, 5.684, 7.016], [5.568, 8.272, 11.214], [5.07, 8.595, 14.235], [0.801, 6.948, 10.579], [1.88, 10.378, 6.466], [4.94, 9.734, 11.547], [9.104, 10.652, 17.563], [1.368, 5.622, 9.773], [4.791, 5.529, 7.683], [2.018, 3.523, 15.091], [4.371, 1.444, 12.682], [1.972, 9.331, 7.699], [1.638, 6.504, 6.744], [8.893, 2.811, 10.918], [3.045, 8.074, 16.381], [4.244, 5.446, 10.954], [9.27, 1.555, 6.416], [6.573, 7.714, 5.673], [0.639, 4.29, 10.343], [0.367, 1.914, 6.138], [4.869, 4.063, 5.488], [6.523, 1.461, 11.103], [4.868, 2.918, 7.822], [9.285, 6.987, 6.134], [3.149, 9.836, 8.691], [4.507, 7.066, 11.169], [9.59, 3.572, 8.46], [6.321, 9.27, 5.2], [5.047, 0.88, 11.334], [9.541, 9.507, 8.042], [1.861, 0.45, 10.733], [3.066, 2.214, 5.9], [2.916, 5.45, 10.045], [0.346, 6.641, 5.742], [7.014, 3.676, 18.148], [8.239, 10.666, 19.544], [9.964, 6.24, 13.106], [3.068, 1.126, 22.226], [2.792, 3.375, 19.519], [8.318, 10.218, 21.747], [8.411, 7.292, 19.335], [6.567, 7.813, 23.76], [4.663, 9.212, 16.168], [7.991, 5.508, 18.107], [3.155, 0.662, 19.985], [5.051, 9.993, 19.642], [10.068, 6.374, 22.237], [3.064, 5.0, 23.711], [8.322, 3.709, 23.334], [1.297, 0.882, 18.082], [4.82, 8.961, 23.331], [6.959, 9.089, 19.274], [1.32, 7.49, 21.945], [4.817, 2.244, 21.94], [4.819, 7.492, 21.942], [3.066, 10.25, 23.694], [9.495, 3.515, 16.643], [8.382, 9.399, 16.204], [8.251, 2.225, 18.743], [2.218, 7.393, 13.13], [0.254, 3.609, 19.08], [10.127, 6.313, 20.049], [10.067, 7.812, 23.76], [3.068, 6.373, 22.237], [4.527, 3.222, 14.871], [1.258, 5.157, 19.533], [7.436, 2.915, 13.151], [10.138, 0.969, 20.056], [6.567, 6.376, 22.234], [6.949, 6.286, 16.532], [10.072, 2.559, 23.754], [0.147, 9.062, 12.052], [8.318, 8.964, 23.332], [1.824, 6.1, 17.865], [8.323, 4.968, 21.754], [1.322, 2.244, 21.935], [1.314, 10.215, 21.747], [6.456, 0.929, 20.168], [6.57, 10.256, 23.703], [1.246, 8.632, 18.184], [4.824, 10.216, 21.748], [10.073, 5.002, 23.712], [0.929, 9.935, 19.608], [3.068, 2.556, 23.76], [6.52, 6.616, 20.058], [4.413, 10.443, 17.771], [4.814, 4.966, 21.755], [4.818, 3.709, 23.336], [4.01, 8.356, 19.468], [6.569, 5.002, 23.705], [4.887, 6.721, 18.918], [10.105, 2.188, 17.968], [1.163, 6.276, 14.288], [6.616, 10.215, 15.95], [8.317, 7.493, 21.943], [10.07, 1.124, 22.227], [6.568, 2.562, 23.756], [1.318, 8.959, 23.332], [6.568, 1.127, 22.229], [3.071, 7.81, 23.763], [10.068, 10.254, 23.702], [8.32, 2.244, 21.941], [5.471, 5.301, 17.52], [5.661, 7.755, 17.162], [1.321, 3.708, 23.333], [1.318, 4.964, 21.752], [5.718, 2.296, 17.262], [3.349, 5.814, 20.035], [2.793, 5.012, 14.836], [0.649, 7.25, 15.864], [9.45, 7.182, 11.455], [3.12, 1.81, 18.119], [6.009, 1.953, 15.348], [9.326, 1.756, 14.778], [2.153, 8.955, 11.782], [5.837, 6.063, 14.389], [8.945, 3.767, 14.735], [2.392, 10.23, 13.404], [5.91, 3.67, 19.69], [6.695, 7.806, 12.319], [7.137, 4.084, 15.833], [9.61, 8.984, 19.733], [2.204, 2.231, 14.058], [10.246, 0.48, 13.408], [9.648, 9.588, 14.634], [4.52, 4.845, 14.093], [7.55, 7.699, 14.914], [4.296, 4.067, 20.225], [8.389, 7.764, 17.337]]}, "run_times": ["melt and quench of 2 cells with the learned potential PET-MAD, 64 runs (167 atoms): 2,151 to 11,276 s each on 4 vCPUs (AMD EPYC, Intel Xeon).", "r²SCAN relaxation, 127 runs (167 atoms): 520 to 3,984 s each on 16 vCPUs (AMD EPYC, Intel Xeon).", "HSE06 single point, 4 runs (167 atoms): 663 to 1,108 s each on 16 vCPUs (AMD EPYC, Intel Xeon)."]}